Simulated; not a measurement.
{"formula": "Rb2SbB3O8", "space_group": "P2_1/c", "property": "point defect", "of": {"defect": "O vacancy", "site": ["O", "4e", 0.0479, 0.6526, 0.7068]}, "method": {"name": "HSE06 supercell at one k-point, with the atoms held where r²SCAN left them after a search in PBEsol, and corrected for its size", "program": "VASP 6.6.1, with our DFT code for the band gap and the permittivities, and pydefect 0.10.1 for the correction", "known_error": "Seven anion vacancies' levels were 0.5 eV from measured ones on average."}, "notes": ["The remaining notes are on the crystal's structure and ground state.", "The gap in r²SCAN is typically 20 to 30% too narrow, by our tests."], "caution": "Some of these results are doubtful; see the notes after them.", "structure": {"cell": {"a": 5.97, "b": 11.368, "c": 11.376, "beta": 103.67}, "sites": [["Rb", "4e", 0.2103, 0.0995, 0.416], ["Rb", "4e", 0.2504, 0.0977, 0.0175], ["Sb", "4e", 0.3695, 0.6902, 0.7193], ["B", "4e", 0.0989, 0.1666, 0.7073], ["B", "4e", 0.2423, 0.7405, 0.4468], ["B", "4e", 0.3332, 0.5237, 0.2046], ["O", "4e", 0.0155, 0.736, 0.9015], ["O", "4e", 0.0479, 0.6526, 0.7068], ["O", "4e", 0.1507, 0.0499, 0.6631], ["O", "4e", 0.2907, 0.641, 0.1806], ["O", "4e", 0.3094, 0.2276, 0.7701], ["O", "4e", 0.3078, 0.6614, 0.5416], ["O", "4e", 0.4159, 0.7153, 0.8979], ["O", "4e", 0.4506, 0.5175, 0.7403]], "relaxed_in": "r²SCAN", "starting_structure": "a measured one from the Crystallography Open Database"}, "values": {"host_band_gap_eV": 5.67, "stable_charges": null, "transition_levels": [{"charges": "+2/+1", "above_valence_band_eV": 2.28, "below_conduction_band_eV": 3.39}, {"charges": "+1/0", "above_valence_band_eV": 2.41, "below_conduction_band_eV": 3.26}, {"charges": "0/-2", "above_valence_band_eV": null, "below_conduction_band_eV": null}]}, "ground_state": {"method": "r²SCAN", "program": "our DFT code", "energy_above_hull_meV_per_atom": 0, "magnetic_order": "none"}, "notes_on_the_results": {"notes": ["Charges from +2 to −2 were calculated, in a supercell of 112 atoms whose images lie 11.5 Å apart. There, at one mean-value k-point, away from Γ, VASP relaxed eleven defect structures with PBEsol, and then, with r²SCAN, the best at each charge that the defect held. A relaxation stops, often at its first step in the second functional, once it is predicted to gain under 4 meV more in the first or 8 meV in the second, and that gain is counted. One that runs out of steps may have up to 50 meV left. The size correction (after Kumagai and Oba) uses a static permittivity of 6.2 to 7.1 by axis. Of three sites it is on the one that is lowest at a charge of +2, by 0.52 and 1.86 eV in PBEsol. Its other charges were started only there, and on another site its levels may differ. Of the eight sites that O has, only three were calculated.", "VASP then ran HSE06 on five of the defect's structures and on the perfect cell, with the atoms held. Those are the states that were stable in r²SCAN or might become so, and the hybrid hasn't tested any other charge. The valence-band top is the perfect cell's highest level, moved by r²SCAN's step from its k-point to the true top, and the gap of 5.7 eV is HSE06's by our DFT code. These values leave out spin–orbit coupling, which hardly changes the ground state's gap.", "The study in r²SCAN has these doubts. At a charge of −2, but for the move of the conduction-band bottom to HSE06's, electrons are bound hardly more deeply than in the perfect crystal, if at all, and may lie on the host. So that charge isn't counted. Whether a charge more negative than 0 is stable isn't known, since that turns on an energy that this method can't give. The hybrid ran only on its structures, so a level beside a charge of −2 isn't settled here either.", "As the Fermi level rises through the gap, the defect's charge seems to go from +2 to +1, then 0, then −2. (+2/+1) lies 2.28 eV above the valence-band top and 3.39 eV below the conduction-band bottom. (+1/0) lies 2.41 eV above the valence-band top and 3.26 eV below the conduction-band bottom. (0/−2) isn't settled, and came out 4.46 eV above the valence-band top and 1.21 eV below the conduction-band bottom. It takes more than one electron at once (negative U), and there the charge −1 lies 0.48 eV higher.", "Counting from the valence-band top, the study from r²SCAN's energies, in the same gap, has (+2/+1) at 2.18 eV; (+1/0) at 2.40 eV; (0/−2) at 4.44 eV. Not all of that study's levels are settled.", "At a charge of +2, its nearest B (at first 1.47 Å away) moves about 0.5 Å outwards. At a charge of +1, with one unpaired electron and 55% of the atoms' spin on one Sb and one O, its nearest B (at first 1.47 Å away) moves about 0.45 Å outwards. At a charge of 0, its nearest B (at first 1.47 Å away) moves about 0.5 Å outwards. At a charge of −2, its nearest B (at first 1.47 Å away) moves about 0.25 Å outwards.", "The charge +1 is stable by only 0.07 eV, which is within this method's error, so it may not be stable at all. HSE06 often makes so wide a gap too narrow, by a few tenths of an eV or, in the widest, by over 2 eV, so levels may lie further from one edge or both than is given, and one just inside the true gap may be missed."]}, "run_times": {"this_property": ["Our DFT code, r²SCAN single point (56 atoms, 16 k-points): 12 s on 16 vCPUs (Intel Xeon).", "Our DFT code, HSE06 single point with band energies (56 atoms, 8 k-points, bands at 1 k-point): 4.4 min on 32 vCPUs (Intel Xeon).", "Our DFT code, r²SCAN single point with band energies (56 atoms, 36 k-points, bands at 4 k-points): 16 s on 16 vCPUs (Intel Xeon).", "Our DFT code, r²SCAN DFPT Γ-point phonons, permittivity and Born charges with their ground state (56 atoms, 16 k-points, further k-points of its own for the field's response): 2.1 min on 16 vCPUs (AMD EPYC).", "pydefect, finite-size charge corrections, 18 runs: 1 to 3 s each on 4 vCPUs, summing to 37 s.", "Its runs, timed or not, include those on the perfect crystal, and the semilocal search for the defect's structures."]}}